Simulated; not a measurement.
{"series": "The residual resistivity of amorphous Ta–Al–N with about 25 at.% N", "what_changes": "the share of Al, in place of Ta", "about": "These values are gathered from the members' own records, and the series may have further members that aren't given here. A pair of members is compared in the methods that have both. The methods disagree on it if two put it in opposite orders, each by more than any stated margin, and it's otherwise too close to tell if one is within that margin. Signs are counted likewise. A percentage is null where the mean size is within the margin. Agreement between methods doesn't show that they're right.", "quantities": [{"quantity": "the residual resistivity, in µΩ·cm", "methods_and_checks": ["The Kubo–Greenwood formula on plane-wave DFT in VASP, with our own extrapolation from an added scattering rate η to none, in three glasses of about 140 atoms that a learned potential quenched, with their atoms at rest after relaxations by a learned potential and then PBEsol. The cells' scatter leaves a value unsure by several per cent or more, in all the methods alike, so close members' order is unsure. We haven't tested the size of the glass's cell, or the speed of its quench. This method missed its lab check on glasses. r²SCAN (or PBEsol, for one with moments) was off by a factor of 1.5 on average, where our limit for passing is 1.35, against the measured resistivities of 14 amorphous alloys of transition metals with Si, Al or N. It was too low for 12 of them, and sevenfold too low for the richest in Si. It also put two of Ti with Si in the wrong order, among three pairs that differ only in composition. All were of two elements, only one had N, and none had Cu, Ru, Rh, Ir, B, C, O or two transition metals."], "members": [{"member": "15.0 at.% Al", "r²SCAN": 216.0, "PBEsol": 201.0, "LDA": 198.0}, {"member": "30.0 at.% Al", "r²SCAN": 234.0, "PBEsol": 218.0, "LDA": 216.0}, {"member": "45.0 at.% Al", "r²SCAN": 259.0, "PBEsol": 242.0, "LDA": 240.0}], "agreement": {"margin": 10.0, "all methods": {"on_each_member's_sign": {"agree": 3, "disagree": 0}, "on_each_pair's_order": {"agree": 3, "disagree": 0}}, "PBEsol against r²SCAN": {"on_each_member's_sign": {"agree": 3, "disagree": 0}, "on_each_pair's_order": {"agree": 3, "disagree": 0}, "mean_difference": -16.0, "mean_absolute_difference_as_percent_of_the_mean_size": 6.8, "mean_absolute_difference_in_changes_between_members_as_percent_of_their_mean_size": 4.7}, "LDA against r²SCAN": {"on_each_member's_sign": {"agree": 3, "disagree": 0}, "on_each_pair's_order": {"agree": 3, "disagree": 0}, "mean_difference": -18.3, "mean_absolute_difference_as_percent_of_the_mean_size": 7.8, "mean_absolute_difference_in_changes_between_members_as_percent_of_their_mean_size": 2.3}}}]}